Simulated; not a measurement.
{"formula": "Cs3PtP2", "space_group": "C2/c", "property": "plasma frequency and Fermi velocity", "method": {"name": "r²SCAN+rVV10", "program": "The DFT code and BoltzTraP2 26.3.1", "known_error": "In our tests on 28 metals, its plasma frequencies missed the measured ones by 13% in the median and were mostly too high, most of all in the magnets Fe and FeSn, at 1.7 and 2.6 times the measured."}, "caution": "Some of these results are doubtful; see the notes after them.", "values": {"plasma_frequency_eV": null, "rms_fermi_velocity_1e5_m_per_s": null, "resistivity_times_mean_free_path_1e-16_ohm_m2": null}, "structure": {"cell": {"a": 10.381, "b": 10.4, "c": 7.555, "beta": 95.06}, "sites": [["Cs", "4e", 0, 0.1077, 0.25], ["Cs", "8f", 0.1651, 0.4346, 0.4705], ["Pt", "4e", 0, 0.7666, 0.25], ["P", "8f", 0.2107, 0.2374, 0.8625]], "relaxed_in": "r²SCAN+rVV10", "starting_structure": "a calculated one from the Alexandria database"}, "ground_state": {"method": "r²SCAN+rVV10", "program": "dft", "energy_above_hull_meV_per_atom": 40, "magnetic_order": "none"}, "notes_on_the_results": {"notes": ["The sums over the Fermi surface are at 300 K, without spin–orbit coupling. The plasma frequency is Drude's, unscreened. All electrons are taken to have one mean free path λ, which isn't calculated. Correlations that make electrons heavier are left out. The figures below failed a check, so they are only a guide, and aren't given as values.", "The plasma frequency is 2.39 eV at 2° from [101], 0.48 at 16° from [10−1] and 0.35 along b, with a root mean square of 1.42. The root-mean-square velocity is 4.23 × 10⁵ m/s. On their own k-mesh, these sums have 0.15 states per eV and atom at the Fermi level.", "The resistivity times λ is 41.2 × 10⁻¹⁶ Ω m² along [101], 749 at 17° from [10−1] and 1200 along b, with a harmonic mean of 114. A product of over 999 isn't given as a value, since it is only rough, and the k-mesh's noise can make it far too low.", "These figures aren't settled: between the two densest k-meshes that were used, the lowest, the middle and the highest plasma frequency differ by 0.05, 0.04 and 0.23 eV, and their root mean square by 10%.", "A check of the slopes at some points suggests that the interpolation makes the plasma frequency about 4% too low.", "The remaining notes are on the crystal's structure and ground state.", "The ground state's bands, in r²SCAN+rVV10, touch or overlap only slightly, and that functional can close a real gap."]}, "run_times": {"this_property": ["r²SCAN+rVV10 single point with band energies, 16 runs (12 atoms, 128 k-points): from 8 s (bands at 57 k-points) to 2.1 min (bands at 1,758 k-points) on 16 vCPUs, summing to 15 min.", "BoltzTraP2, band interpolation and Boltzmann transport, 5 runs (12 atoms, 2 bands): from 3 s (57 irreducible k-points) to 64 s (3,053 irreducible k-points) on 4 vCPUs (AMD EPYC), summing to 81 s.", "BoltzTraP2, band interpolation and Boltzmann transport (12 atoms, 2 bands, 8,789 irreducible k-points): 3.6 min on 32 vCPUs (Intel Xeon).", "Together these used 6.0 vCPU-hours."]}}